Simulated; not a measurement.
{"formula": "Ag4GeTe4", "space_group": "Cmcm", "property": "orbital make-up of the electronic states", "method": {"name": "r²SCAN+rVV10, with Löwdin's projections of the states", "program": "our DFT code", "known_error": "In our tests on 61 crystals, our DFT code and VASP agreed within 0.05 eV on a centre and 1 point on a share nine times in ten, but another choice of orbitals often changes a share by 10 to 60% of itself, and typically moves a centre by 0.1 eV, or by 0.3 for an early metal's d and 0.7 for a metal's p."}, "notes": ["Our DFT code projects the states on free atoms' orbitals, made orthogonal by Löwdin's method, and our own script averages over energy, so counts and shares are approximate.", "A shell's centre is the mean energy of the middle 80% of its filled states, over all its element's atoms, and its marks are the means around their 10% and 90% points. Its count includes its share of the bonds, so a formally empty shell has one too.", "Energies are from the Fermi level, and states are counted down to −12 eV, or −17 for Ge 4s, Ge 4p, Te 5s and Te 5p. A shell may have gaps between its marks, so its centre is a mean and needn't be a level. Weight in a distant band can pull a mark far out, and the centre too.", "Densities of states are of both spins, and are converged to about 5%, except beside narrow peaks and in dips. Those at the Fermi level are averaged over about 0.1 eV, so beside a steep edge they take in its tail.", "The rest of the states lies in shells that aren't named, such as most elements' outer s, or in no orbital, as between the atoms. Most metals' empty p shells aren't projected on, so their neighbours' counts and shares take in part of that weight.", "These states are calculated without spin–orbit coupling, which would split Te 5p.", "The remaining notes are on the crystal's structure and ground state.", "r²SCAN+rVV10 puts Cu's and Ag's filled d levels too high, so such a compound's gap is typically 0.6 to 1.1 eV too narrow, and can close."], "structure": {"cell": {"a": 11.576, "b": 9.596, "c": 9.161}, "sites": [["Ag", "8e", 0.1814, 0, 0], ["Ag", "8g", 0.1345, 0.199, 0.25], ["Ge", "4c", 0, 0.6367, 0.25], ["Te", "8f", 0, 0.1949, 0.5244], ["Te", "8g", 0.1888, 0.4859, 0.25]], "relaxed_in": "r²SCAN+rVV10", "starting_structure": "a calculated one from the Alexandria database"}, "values": {"filled_shells": {"Ag 4d": {"electrons_per_atom": 9.9, "centre_eV": -4.42, "lower_mark_eV": -5.3, "upper_mark_eV": -3.0}, "Ge 4s": {"electrons_per_atom": 1.5, "centre_eV": -9.75, "lower_mark_eV": -12.9, "upper_mark_eV": -5.5}, "Ge 4p": {"electrons_per_atom": 2.4, "centre_eV": null, "lower_mark_eV": null, "upper_mark_eV": -2.0}, "Te 5s": {"electrons_per_atom": 1.8, "centre_eV": -11.64, "lower_mark_eV": -12.8, "upper_mark_eV": -6.7}, "Te 5p": {"electrons_per_atom": 4.5, "centre_eV": -3.05, "lower_mark_eV": -5.8, "upper_mark_eV": -0.8}}, "states_at_the_fermi_level_per_eV_per_atom": 0.054, "mean_states_per_eV_per_atom_in_ranges_from_the_fermi_level": {"−1.5 to 0 eV": 0.5, "−0.3 to 0 eV": 0.15, "0 to 0.3 eV": 0.075, "0 to 1.5 eV": 0.16}, "shares_at_the_fermi_level_percent": {"Te 5p": 73, "Ag 4d": 15, "Ge 4s": 3, "Te 5s": 2, "Ge 4p": 2, "the rest": 6}, "states_at_the_fermi_level_per_eV_per_atom_of_its_element": {"Ag 4d": 0.018, "Ge 4s": 0.016, "Ge 4p": 0.009, "Te 5s": 0.002, "Te 5p": 0.089}}, "ground_state": {"method": "r²SCAN+rVV10", "program": "our DFT code", "energy_above_hull_meV_per_atom": 57, "magnetic_order": "none"}, "notes_on_the_results": {"notes": ["Part of Ge 4p lies far down, among the s bands, which pull its lower mark down to −11.7 eV, and can pull its centre too, which comes out at −5.04 eV, so neither is given as a value.", "Within 1.5 eV of the Fermi level the density of states, per eV and atom and averaged over about 0.1 eV, is highest (0.93) at −1.45 eV. It stays above half of that from −2.18 to −0.58 eV, which reaches beyond those 1.5 eV. Unaveraged, it is under 0.002, as in a gap or a very light band, from about +1.08 to +1.33 eV."]}, "run_times": {"this_property": ["Our DFT code, r²SCAN+rVV10 single point with density of states (18 atoms, 100 k-points, 567-point k-mesh for the density of states): 67 s on 16 vCPUs (AMD EPYC)."]}}